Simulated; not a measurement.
{"formula": "CoIn2SnO6", "space_group": "R3", "property": "surface energy and band edges", "of": {"face": "(1 0 -1 4)", "terminations": ["half a plane of O, with 2 O at 0.75 Å and 2 In at 1.19 Å beneath it as cut", "half a plane of O, with 2 O at 0.90 Å and CoSn at 1.20 Å beneath it as cut"]}, "method": {"name": "r²SCAN on a slab", "program": "dft"}, "notes": ["The cut leaves half of one plane on each side, and a face that ends in a whole plane can have very different values.", "The cut breaks 9.4 In–O (2.12 to 2.26 Å), 7.1 Co–O (2.06 to 2.23 Å) and 2.4 Sn–O (2.13 Å) bonds per nm², for the two new faces together.", "The slab's two sides differ, so its energy and stress are their means, and any pair of numbers is in the order of the terminations.", "The slab is bare and stoichiometric. A learned potential (PET-OMat) chose its cut.", "The values leave out spin–orbit coupling.", "The remaining notes are on the crystal's structure and ground state.", "r²SCAN can choose the wrong magnetic order, or give one to a crystal that really has none.", "r²SCAN puts the magnetic metals Cr, Fe and Co too low in energy beside many of their compounds, so this crystal's energy above the hull may be too high."], "caution": "Some of these results are doubtful; see the notes after them.", "values": {"mean_surface_energy_J_per_m2": null, "ionisation_energy_eV": null, "electron_affinity_eV": null}, "structure": {"cell": {"a": 5.398, "c": 14.278}, "sites": [["Co", "3a", 0, 0, 0], ["In", "3a", 0, 0, 0.2166], ["In", "3a", 0, 0, 0.7178], ["Sn", "3a", 0, 0, 0.5062], ["O", "9b", 0.0139, 0.7125, 0.6052], ["O", "9b", 0.0209, 0.3125, 0.1068]], "relaxed_in": "r²SCAN", "starting_structure": "a calculated one from the Alexandria database", "slab": {"atoms": 60, "thickness_A": 17.0, "surface_cell": {"a": 5.4, "b": 7.84, "gamma": 90.0}}}, "ground_state": {"method": "r²SCAN", "program": "dft", "energy_above_hull_meV_per_atom": 57, "magnetic_order": "antiferromagnetic"}, "notes_on_the_results": {"notes": ["As cut, the slab has an electric field inside, from a polar cut or from charge that passes between its sides, and it wasn't relaxed. Another termination of this face needn't have one. Such a field tilts a slab's levels, and makes its energy depend on its thickness. So its figures are unreliable, and none is given as a value.", "In r²SCAN+U (U = 2.3 eV on Co) the crystal has a gap of 1.42 eV. Here it's relaxed and cut without the U, since our slabs can't be started from the orbitals that it fills with one. The slab's d or f electrons may still have settled in other orbitals than the crystal's, which isn't checked directly.", "The remaining notes are on the crystal's structure and ground state.", "Without a U, the gap in r²SCAN of a compound with moments on an open d shell can be several times too narrow."], "on_the_method": {"known_error": "None applies, since it gives no value."}}, "run_times": {"this_property": ["The learned potential PET-OMat, first guess at the structure, which DFT may not use (20 atoms): 11 s on 4 vCPUs (AMD EPYC).", "The learned potential PET-OMat, screening and relaxations of candidate slabs, 6 runs: from 10 s (at most 96 atoms) to 7.3 min (at most 200 atoms, 6 faces) on 16 vCPUs (AMD EPYC), summing to 19 min.", "r²SCAN single point, with its SCF unconverged, 4 runs (spin-polarised, cell with vacuum): from 39 min (60 atoms, 24 k-points) to 1.9 h (60 atoms, 77 k-points) on 16 vCPUs, summing to 5.1 h.", "r²SCAN single point, with its SCF unconverged, 2 runs (180 atoms, 9 k-points, spin-polarised, cell with vacuum): 1.9 to 3.6 h each on 32 vCPUs (Intel Xeon).", "r²SCAN single point, out of memory, 2 runs (spin-polarised, cell with vacuum): 2 s (100 atoms, 18 k-points) and 2 s (180 atoms, 9 k-points) on 32 vCPUs.", "r²SCAN single point, 7 runs (spin-polarised): from 1.8 min (20 atoms, 150 k-points) to 3.2 h (60 atoms, 110 k-points, cell with vacuum) on 16 vCPUs, summing to 4.8 h.", "r²SCAN single point, 2 runs (60 atoms, spin-polarised, cell with vacuum): 46 min (24 k-points) and 1.7 h (77 k-points) on 32 vCPUs (AMD EPYC).", "r²SCAN relaxation in a fixed cell (40 atoms, 20 k-points, spin-polarised, cell with vacuum, 6 steps): 9.2 min on 16 vCPUs (AMD EPYC).", "r²SCAN relaxation in a fixed cell (40 atoms, 49 k-points, spin-polarised, cell with vacuum, 6 steps): 50 min on 32 vCPUs (AMD EPYC).", "r²SCAN relaxation in a fixed cell, with its SCF unconverged (40 atoms, 49 k-points, spin-polarised, cell with vacuum): 18 min on 16 vCPUs (AMD EPYC).", "r²SCAN single point with band energies, 2 runs (20 atoms, bands at 1 k-point, spin-polarised): 32 s (36 k-points) and 1.7 min (80 k-points) on 16 vCPUs.", "HSE06 single point with band energies (20 atoms, 36 k-points, bands at 2 k-points, spin-polarised): 15 min on 16 vCPUs (Intel Xeon).", "Together these used 459 vCPU-hours.", "These runs were for 4 cuts of its faces together."]}}